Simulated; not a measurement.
{"formula": "Mn3GaC2", "space_group": "P6_3/mmc", "property": "Bader charges", "method": {"name": "r²SCAN, with Bader's analysis of the density", "program": "our DFT code", "known_error": "In our tests on over 100 crystals, our DFT code's and VASP's mean charges of an element differed by 0.01 e in the median, and by about 0.3 e at most, in perchlorates, where our DFT code's match a calculation with all the electrons."}, "notes": ["Sites are numbered by element in the order of the structure's list, and are given only where an element's atoms differ by 0.05 e or more.", "A Bader charge is not an oxidation state: in a salt it's usually smaller, and in an alloy it also counts how the atoms share the space.", "Our own script averages the atoms' charges, and gives any maximum of the density on a bond between two like atoms of a non-metal or metalloid to those atoms.", "Electrons between the atoms, as in an electride, count as an atom's unless the density has a maximum there.", "The remaining notes are on the crystal's structure and ground state.", "r²SCAN can give a metal moments that are too large, or that the real one lacks, and can choose the wrong order."], "values": {"mean_charges_e": {"Mn": 0.98, "Ga": -0.26, "C": -1.34}, "charges_of_unlike_sites_e": {"Mn1": 1.23, "Mn2": 0.86}, "mean_basin_volumes_Å3": {"Mn": 9.0, "Ga": 16.6, "C": 9.6}}, "structure": {"cell": {"a": 2.925, "c": 16.991}, "sites": [["Mn", "2a", 0, 0, 0], ["Mn", "4f", "1/3", "2/3", 0.1279], ["Ga", "2b", 0, 0, 0.25], ["C", "4f", "1/3", "2/3", 0.5726]], "relaxed_in": "r²SCAN", "starting_structure": "a calculated one from the Open Quantum Materials Database"}, "ground_state": {"method": "r²SCAN", "program": "our DFT code", "energy_above_hull_meV_per_atom": 47, "magnetic_order": "antiferromagnetic"}, "notes_on_the_results": {"notes": ["The remaining notes are on the crystal's structure and ground state.", "Against the structure on which the magnetic orders were first compared, the lowest one's relaxation shifts atoms by up to 0.04 Å."]}, "run_times": {"this_property": ["Our DFT code, r²SCAN single point with Bader charges (12 atoms, 867 k-points, spin-polarised): 58 s on 16 vCPUs (Intel Xeon)."]}}